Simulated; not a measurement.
{"formula": "BiP3O9", "space_group": "C222_1", "property": "electric field gradients and quadrupole couplings", "method": {"name": "r²SCAN", "program": "dft", "known_error": "In our tests on 74 crystals, 83 quadrupole couplings of various elements lay typically 10% from the measured ones, and within 25% four times in five, though small ones can be far off."}, "notes": ["The gradients are for atoms at rest. Vzz is the tensor's principal value of largest size. A coupling is the size of eQVzz/h, for the isotope's tabulated quadrupole moment Q (Stone, IAEA, INDC(NDS)-0833, 2021, and for Bi arXiv:2503.19488). A site's number counts its element's sites in the structure's order. The gradients are calculated with harder PAW data than usual, which can change the gradients at elements other than Bi by about a tenth.", "Spin–orbit coupling is left out, which can move the gradients at and beside Bi. In our tests it moved some heavy elements' by next to nothing, and Bi's in Bi₂Se₃ by over half.", "The remaining notes are on the crystal's structure and ground state.", "With spin–orbit coupling a gap in r²SCAN is usually too narrow, so it needn't be nearer the real one than the gap without."], "caution": "Some of these results are doubtful; see the notes after them.", "values": {"sites": {"Bi": {"Vzz_1e21_V_per_m2": -12.0, "asymmetry": 0.96, "Vzz_axis": "along a", "isotope": "209Bi", "quadrupole_coupling_size_MHz": 122, "highest_NQR_line_MHz": 18.8}, "P1": {"Vzz_1e21_V_per_m2": -6.15, "asymmetry": 0.78}, "P2": {"Vzz_1e21_V_per_m2": -7.89, "asymmetry": 0.62}, "O1": {"Vzz_1e21_V_per_m2": 13.4, "asymmetry": 0.36, "isotope": "17O", "quadrupole_coupling_size_MHz": 8.29, "highest_NQR_line_MHz": 2.43}, "O2": {"Vzz_1e21_V_per_m2": 9.44, "asymmetry": 0.2, "isotope": "17O", "quadrupole_coupling_size_MHz": 5.84, "highest_NQR_line_MHz": 1.74}, "O3": {"Vzz_1e21_V_per_m2": 14.0, "asymmetry": 0.31, "isotope": "17O", "quadrupole_coupling_size_MHz": 8.66, "highest_NQR_line_MHz": 2.55}, "O4": {"Vzz_1e21_V_per_m2": 10.1, "asymmetry": 0.19, "isotope": "17O", "quadrupole_coupling_size_MHz": 6.23, "highest_NQR_line_MHz": 1.86}, "O5": {"Vzz_1e21_V_per_m2": 9.64, "asymmetry": 0.28, "isotope": "17O", "quadrupole_coupling_size_MHz": 5.97, "highest_NQR_line_MHz": 1.76}}}, "structure": {"cell": {"a": 8.614, "b": 11.151, "c": 7.241}, "sites": [["Bi", "4a", 0.1401, 0, 0], ["P", "4a", 0.7451, 0, 0], ["P", "8c", 0.0101, 0.3246, 0.4542], ["O", "4b", 0, 0.378, 0.25], ["O", "8c", 0.0181, 0.1942, 0.041], ["O", "8c", 0.1336, 0.3914, 0.9511], ["O", "8c", 0.1562, 0.3713, 0.5387], ["O", "8c", 0.1616, 0.0238, 0.6711]], "relaxed_in": "r²SCAN", "starting_structure": "a calculated one from the Alexandria database"}, "ground_state": {"method": "r²SCAN", "program": "dft", "energy_above_hull_meV_per_atom": 6, "magnetic_order": "none"}, "notes_on_the_results": {"notes": ["By Löwdin's projections, Bi's p orbital along the axis of Vzz holds 0.45 electrons, and the two across it 0.42 each on average. These counts move charge from anions to cations, so they compare only between sites with like neighbours, and to about 0.03 electron. In our tests an imbalance of under 0.2 electron followed the gradient poorly.", "Where the asymmetry is near 1, Vzz's sign and axis say little.", "The remaining notes are on the crystal's structure and ground state.", "The crystal lies 6 meV per atom above another structure of this formula, a measured one (COD 2106720) in space group P2_1/c.", "Without spin–orbit coupling, a wide gap in r²SCAN of an oxide of Bi is typically within about 10% of the measured edge of absorption."]}, "run_times": {"this_property": ["r²SCAN single point with electric field gradients (26 atoms, 128 k-points, 800 eV cutoff): 34 s on 16 vCPUs (AMD EPYC).", "r²SCAN single point (26 atoms, 128 k-points): 21 s on 16 vCPUs (AMD EPYC).", "Together these used 15 vCPU-minutes."]}}